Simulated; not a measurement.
{"formula": "TlSeS2", "space_group": "P1", "property": "orbital make-up of the electronic states", "method": {"name": "r²SCAN+rVV10, with Löwdin's projections of the states", "program": "our DFT code", "known_error": "In our tests on 61 crystals, our DFT code and VASP agreed within 0.05 eV on a centre and 1 point on a share nine times in ten, but another choice of orbitals often changes a share by 10 to 60% of itself, and typically moves a centre by 0.1 eV, or by 0.3 for an early metal's d and 0.7 for a metal's p."}, "notes": ["Our DFT code projects the states on free atoms' orbitals, made orthogonal by Löwdin's method, and our own script averages over energy, so counts and shares are approximate.", "A shell's centre is the mean energy of the middle 80% of its filled states, over all its element's atoms, and its marks are the means around their 10% and 90% points. Its count includes its share of the bonds, so a formally empty shell has one too.", "Energies are from the valence-band top, and states are counted down to −17 eV. A shell may have gaps between its marks, so its centre is a mean and needn't be a level. Weight in a distant band can pull a mark far out, and the centre too.", "The shares of the highest filled and the lowest empty state are means over any states that are degenerate with them. Those within 0.3 eV can differ, since a flatter band nearby can outweigh that state.", "The rest of the states lies in shells that aren't named, such as most elements' outer s, or in no orbital, as between the atoms.", "These states are calculated without spin–orbit coupling, which would split Se 4p and Tl 6p.", "The remaining notes are on the crystal's structure and ground state.", "Without spin–orbit coupling, a narrow gap in r²SCAN+rVV10 of a compound of Sb, Te, Hg or Tl can be too wide as well as too narrow."], "caution": "The crystal's structure or ground state is in some doubt; see the notes after the results.", "structure": {"cell": {"a": 5.847, "b": 6.327, "c": 6.887, "alpha": 88.32, "beta": 64.7, "gamma": 77.79}, "sites": [["Tl", "1a", 0, 0, 0], ["Tl", "1a", 0.4476, 0.4327, 0.3764], ["Se", "1a", 0.0538, 0.5473, 0.1681], ["Se", "1a", 0.6244, 0.8063, 0.8377], ["S", "1a", 0.3147, 0.915, 0.5013], ["S", "1a", 0.3651, 0.3594, 0.8702], ["S", "1a", 0.661, 0.8983, 0.5135], ["S", "1a", 0.7074, 0.4423, 0.8284]], "relaxed_in": "r²SCAN+rVV10", "starting_structure": "a calculated one from the Alexandria database"}, "values": {"filled_shells": {"Tl 6s": {"electrons_per_atom": 1.9, "centre_eV": -4.73, "lower_mark_eV": -6.7, "upper_mark_eV": -1.5}, "Tl 6p": {"electrons_per_atom": 0.9, "centre_eV": null, "lower_mark_eV": null, "upper_mark_eV": -0.7}, "Se 4p": {"electrons_per_atom": 4.1, "centre_eV": -3.24, "lower_mark_eV": -7.6, "upper_mark_eV": -0.8}, "S 3p": {"electrons_per_atom": 4.2, "centre_eV": -3.86, "lower_mark_eV": -8.4, "upper_mark_eV": -0.8}}, "shares_within_0.3_eV_of_the_valence_band_top_percent": {"S 3p": 43, "Se 4p": 36, "Tl 6s": 11, "Tl 6p": 7, "the rest": 3}, "shares_within_0.3_eV_of_the_conduction_band_bottom_percent": {"S 3p": 34, "Se 4p": 25, "Tl 6p": 23, "Tl 6s": 2, "the rest": 16}, "shares_of_the_highest_filled_state_percent": {"S 3p": 44, "Se 4p": 36, "Tl 6s": 13, "Tl 6p": 5, "the rest": 2}, "shares_of_the_lowest_empty_state_percent": {"Tl 6p": 32, "S 3p": 26, "Se 4p": 22, "Tl 6s": 4, "the rest": 16}}, "ground_state": {"method": "r²SCAN+rVV10", "program": "our DFT code", "energy_above_hull_meV_per_atom": 71, "magnetic_order": "none"}, "notes_on_the_results": {"notes": ["Part of Tl 6p lies far down, among the s bands, which pull its lower mark down to −12.6 eV, and can pull its centre too, which comes out at −3.92 eV, so neither is given as a value.", "The remaining notes are on the crystal's structure and ground state.", "The crystal's strongest bonds, judged by their lengths, formed layers before its relaxation, and now form a three-dimensional network."]}, "run_times": {"this_property": ["Our DFT code, r²SCAN+rVV10 single point with density of states (8 atoms, 150 k-points, 891-point k-mesh for the density of states): 37 s on 16 vCPUs (AMD EPYC)."]}}